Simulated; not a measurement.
{"series": "AlN with n Ga on cation sites, in a cell of 48 formula units, stress-free", "what_changes": "the number n", "about": "These values are gathered from the members' own records, and the series may have further members that aren't given here. A pair of members is compared in the methods that have both. The methods disagree on it if two put it in opposite orders, each by more than any stated margin, and it's otherwise too close to tell if one is within that margin. Signs are counted likewise. A percentage is null where the mean size is within the margin. Agreement between methods doesn't show that they're right.", "quantities": [{"quantity": "the rock salt phase's energy over the wurtzite phase's, in meV per formula unit", "methods_and_checks": ["DFT, from structures that the learned potential PET-MAD proposed. Each semilocal functional has its own relaxations, and any other method is a single point on those of r²SCAN+rVV10. Rock salt's cations are always quasi-random. The nearest checks against measurements follow, for r²SCAN+rVV10. The dopant's share past which rock salt is lower than wurtzite, against where it first appears in films: 33% off on 4 values (mark 25%). This missed our marks. It's 49% against 35 to 40% in AlScN, 37% against 58% in ZnMgO, and 19% against 30% in AlCrN."], "members": [{"member": "n = 0 (Al48N48)", "r²SCAN+rVV10": 300.9, "r²SCAN": 342.2, "PBEsol": 208.7, "LDA": 194.0, "HSE06": 290.4, "RPA@r²SCAN": 313.4}, {"member": "n = 4 (Al44Ga4N48)", "r²SCAN+rVV10": 365.3, "r²SCAN": 407.9, "PBEsol": 276.6, "LDA": 265.4, "HSE06": 360.0}, {"member": "n = 8 (Al40Ga8N48)", "r²SCAN+rVV10": 426.7, "r²SCAN": 470.5, "PBEsol": 341.8, "LDA": 333.9, "HSE06": 426.9}, {"member": "n = 16 (Al32Ga16N48)", "r²SCAN+rVV10": 539.8, "r²SCAN": 586.0, "PBEsol": 463.6, "LDA": 462.0, "HSE06": 551.5}, {"member": "n = 24 (Al24Ga24N48)", "r²SCAN+rVV10": 642.7, "r²SCAN": 691.3, "PBEsol": 576.3, "LDA": 580.7, "HSE06": 666.4}, {"member": "n = 32 (Ga32Al16N48)", "r²SCAN+rVV10": 734.5, "r²SCAN": 785.4, "PBEsol": 678.8, "LDA": 688.7, "HSE06": 770.9}, {"member": "n = 40 (Ga40Al8N48)", "r²SCAN+rVV10": 816.7, "r²SCAN": 870.0, "PBEsol": 773.0, "LDA": 788.2, "HSE06": 866.6}], "agreement": {"margin": 2.0, "all methods": {"on_each_member's_sign": {"agree": 7, "disagree": 0}, "on_each_pair's_order": {"agree": 21, "disagree": 0}}, "r²SCAN against r²SCAN+rVV10": {"on_each_member's_sign": {"agree": 7, "disagree": 0}, "on_each_pair's_order": {"agree": 21, "disagree": 0}, "mean_difference": 46.7, "mean_absolute_difference_as_percent_of_the_mean_size": 8.5, "mean_absolute_difference_in_changes_between_members_as_percent_of_their_mean_size": 2.3}, "PBEsol against r²SCAN+rVV10": {"on_each_member's_sign": {"agree": 7, "disagree": 0}, "on_each_pair's_order": {"agree": 21, "disagree": 0}, "mean_difference": -72.5, "mean_absolute_difference_as_percent_of_the_mean_size": 13.3, "mean_absolute_difference_in_changes_between_members_as_percent_of_their_mean_size": 9.2}, "LDA against r²SCAN+rVV10": {"on_each_member's_sign": {"agree": 7, "disagree": 0}, "on_each_pair's_order": {"agree": 21, "disagree": 0}, "mean_difference": -73.4, "mean_absolute_difference_as_percent_of_the_mean_size": 13.4, "mean_absolute_difference_in_changes_between_members_as_percent_of_their_mean_size": 15.0}, "HSE06 against r²SCAN+rVV10": {"on_each_member's_sign": {"agree": 7, "disagree": 0}, "on_each_pair's_order": {"agree": 21, "disagree": 0}, "mean_difference": 15.2, "mean_absolute_difference_as_percent_of_the_mean_size": 3.6, "mean_absolute_difference_in_changes_between_members_as_percent_of_their_mean_size": 11.5}}}, {"quantity": "the wurtzite phase's gap, in eV", "methods_and_checks": ["DFT, from structures that the learned potential PET-MAD proposed. Each semilocal functional has its own relaxations, and any other method is a single point on those of r²SCAN+rVV10. The gap counts a defect's level. The nearest checks against measurements follow. The HSE06 gap, against AlScN, AlBN, AlYN and ZnMgO films: 12% off on 13 values (mark 10%); the changes are 39% off; 7 of 8 go the right way. This missed our marks."], "members": [{"member": "n = 0 (Al48N48)", "r²SCAN+rVV10": 4.89, "r²SCAN": 4.9, "PBEsol": 4.11, "LDA": 4.42, "HSE06": 5.63, "G₀W₀@r²SCAN": 6.42}, {"member": "n = 4 (Al44Ga4N48)", "r²SCAN+rVV10": 4.62, "r²SCAN": 4.63, "PBEsol": 3.88, "LDA": 4.18, "HSE06": 5.38}, {"member": "n = 8 (Al40Ga8N48)", "r²SCAN+rVV10": 4.37, "r²SCAN": 4.38, "PBEsol": 3.67, "LDA": 3.96, "HSE06": 5.16}, {"member": "n = 16 (Al32Ga16N48)", "r²SCAN+rVV10": 3.93, "r²SCAN": 3.93, "PBEsol": 3.29, "LDA": 3.56, "HSE06": 4.75}, {"member": "n = 24 (Al24Ga24N48)", "r²SCAN+rVV10": 3.52, "r²SCAN": 3.51, "PBEsol": 2.92, "LDA": 3.19, "HSE06": 4.36}, {"member": "n = 32 (Ga32Al16N48)", "r²SCAN+rVV10": 3.14, "r²SCAN": 3.13, "PBEsol": 2.59, "LDA": 2.84, "HSE06": 4.0}, {"member": "n = 40 (Ga40Al8N48)", "r²SCAN+rVV10": 2.75, "r²SCAN": 2.74, "PBEsol": 2.23, "LDA": 2.47, "HSE06": 3.63}], "agreement": {"margin": 0.03, "all methods": {"on_each_member's_sign": {"agree": 7, "disagree": 0}, "on_each_pair's_order": {"agree": 21, "disagree": 0}}, "r²SCAN against r²SCAN+rVV10": {"on_each_member's_sign": {"agree": 7, "disagree": 0}, "on_each_pair's_order": {"agree": 21, "disagree": 0}, "mean_difference": 0.0, "mean_absolute_difference_as_percent_of_the_mean_size": 0.2, "mean_absolute_difference_in_changes_between_members_as_percent_of_their_mean_size": 1.2}, "PBEsol against r²SCAN+rVV10": {"on_each_member's_sign": {"agree": 7, "disagree": 0}, "on_each_pair's_order": {"agree": 21, "disagree": 0}, "mean_difference": -0.647, "mean_absolute_difference_as_percent_of_the_mean_size": 16.6, "mean_absolute_difference_in_changes_between_members_as_percent_of_their_mean_size": 12.3}, "LDA against r²SCAN+rVV10": {"on_each_member's_sign": {"agree": 7, "disagree": 0}, "on_each_pair's_order": {"agree": 21, "disagree": 0}, "mean_difference": -0.371, "mean_absolute_difference_as_percent_of_the_mean_size": 9.6, "mean_absolute_difference_in_changes_between_members_as_percent_of_their_mean_size": 9.1}, "HSE06 against r²SCAN+rVV10": {"on_each_member's_sign": {"agree": 7, "disagree": 0}, "on_each_pair's_order": {"agree": 21, "disagree": 0}, "mean_difference": 0.813, "mean_absolute_difference_as_percent_of_the_mean_size": 20.9, "mean_absolute_difference_in_changes_between_members_as_percent_of_their_mean_size": 6.5}}}, {"quantity": "the barrier to uniform reversal by the layered hexagonal structure, in meV per formula unit", "methods_and_checks": ["DFT, from structures that the learned potential PET-MAD proposed. Each semilocal functional has its own relaxations, and any other method is a single point on those of r²SCAN+rVV10. A barrier is its top over the starting state, so it leaves out the larger climb from any lower structure on the way. Barriers have no measured values. The nearest checks against measurements follow, for r²SCAN+rVV10. The steepest slope of a uniform reversal's energy against its polarisation, in stress-free cells, against alloy films' coercive fields: 4.0 times as large on 9 values (mark 50%). This missed our marks. In clamped AlScN it's 6 times. Films switch by nuclei and moving walls. That slope's relative changes, against those of coercive fields: the changes are 39% off; 12 of 14 go the right way. This met our marks."], "members": [{"member": "n = 0 (Al48N48)", "r²SCAN+rVV10": 226.2, "r²SCAN": 234.8, "PBEsol": 194.5, "LDA": 194.1, "HSE06": 223.6, "RPA@r²SCAN": 243.0}, {"member": "n = 4 (Al44Ga4N48)", "r²SCAN+rVV10": 256.7, "r²SCAN": 266.0, "PBEsol": 224.4, "LDA": 225.1, "HSE06": 254.6}, {"member": "n = 8 (Al40Ga8N48)", "r²SCAN+rVV10": 289.1, "r²SCAN": 299.1, "PBEsol": 256.5, "LDA": 258.2, "HSE06": 287.9}, {"member": "n = 16 (Al32Ga16N48)", "r²SCAN+rVV10": 347.7, "r²SCAN": 357.4, "PBEsol": 316.0, "LDA": 322.1, "HSE06": 346.9}, {"member": "n = 24 (Al24Ga24N48)", "r²SCAN+rVV10": 394.5, "r²SCAN": 403.4, "PBEsol": 364.3, "LDA": 374.4, "HSE06": 393.9}, {"member": "n = 32 (Ga32Al16N48)", "r²SCAN+rVV10": 434.1, "r²SCAN": 441.9, "PBEsol": 405.8, "LDA": 419.3, "HSE06": 433.7}, {"member": "n = 40 (Ga40Al8N48)", "r²SCAN+rVV10": 463.3, "r²SCAN": 469.8, "PBEsol": 437.6, "LDA": 454.1, "HSE06": 462.9}], "agreement": {"margin": 2.0, "all methods": {"on_each_member's_sign": {"agree": 7, "disagree": 0}, "on_each_pair's_order": {"agree": 21, "disagree": 0}}, "r²SCAN against r²SCAN+rVV10": {"on_each_member's_sign": {"agree": 7, "disagree": 0}, "on_each_pair's_order": {"agree": 21, "disagree": 0}, "mean_difference": 8.69, "mean_absolute_difference_as_percent_of_the_mean_size": 2.5, "mean_absolute_difference_in_changes_between_members_as_percent_of_their_mean_size": 1.3}, "PBEsol against r²SCAN+rVV10": {"on_each_member's_sign": {"agree": 7, "disagree": 0}, "on_each_pair's_order": {"agree": 21, "disagree": 0}, "mean_difference": -30.4, "mean_absolute_difference_as_percent_of_the_mean_size": 8.8, "mean_absolute_difference_in_changes_between_members_as_percent_of_their_mean_size": 2.6}, "LDA against r²SCAN+rVV10": {"on_each_member's_sign": {"agree": 7, "disagree": 0}, "on_each_pair's_order": {"agree": 21, "disagree": 0}, "mean_difference": -23.5, "mean_absolute_difference_as_percent_of_the_mean_size": 6.8, "mean_absolute_difference_in_changes_between_members_as_percent_of_their_mean_size": 9.7}, "HSE06 against r²SCAN+rVV10": {"on_each_member's_sign": {"agree": 7, "disagree": 0}, "on_each_pair's_order": {"agree": 21, "disagree": 0}, "mean_difference": -1.16, "mean_absolute_difference_as_percent_of_the_mean_size": 0.3, "mean_absolute_difference_in_changes_between_members_as_percent_of_their_mean_size": 0.9}}}, {"quantity": "the barrier on the lowest free path found, in meV per formula unit", "methods_and_checks": ["DFT, from structures that the learned potential PET-MAD proposed. Each semilocal functional has its own relaxations, and any other method is a single point on those of r²SCAN+rVV10. A barrier is its top over the starting state, so it leaves out the larger climb from any lower structure on the way. On a free path the rows of atoms needn't reverse in step, so its barrier depends on the cell's size. The main method is r²SCAN+rVV10. The other methods have only the saddle that is highest in the main one. Barriers have no measured values. The nearest checks against measurements follow, for r²SCAN+rVV10. The steepest slope of a uniform reversal's energy against its polarisation, in stress-free cells, against alloy films' coercive fields: 4.0 times as large on 9 values (mark 50%). This missed our marks. In clamped AlScN it's 6 times. Films switch by nuclei and moving walls. That slope's relative changes, against those of coercive fields: the changes are 39% off; 12 of 14 go the right way. This met our marks."], "members": [{"member": "n = 0 (Al48N48)", "r²SCAN+rVV10": 95.0, "r²SCAN": 91.4, "PBEsol": 92.5, "LDA": 96.0, "HSE06": 92.0}, {"member": "n = 4 (Al44Ga4N48)", "r²SCAN+rVV10": 94.5, "r²SCAN": 90.6, "PBEsol": 92.0, "LDA": 95.9, "HSE06": 90.8}, {"member": "n = 8 (Al40Ga8N48)", "r²SCAN+rVV10": 97.4, "r²SCAN": 93.3, "PBEsol": 94.3, "LDA": 98.6, "HSE06": 93.2}, {"member": "n = 16 (Al32Ga16N48)", "r²SCAN+rVV10": 103.2, "r²SCAN": 98.7, "PBEsol": 99.1, "LDA": 103.8, "HSE06": 97.6}, {"member": "n = 24 (Al24Ga24N48)", "r²SCAN+rVV10": 106.9, "r²SCAN": 102.1, "PBEsol": 102.5, "LDA": 108.4, "HSE06": 100.8}, {"member": "n = 32 (Ga32Al16N48)", "r²SCAN+rVV10": 112.9, "r²SCAN": 107.4, "PBEsol": 107.4, "LDA": 113.6, "HSE06": 104.9}, {"member": "n = 40 (Ga40Al8N48)", "r²SCAN+rVV10": 117.0, "r²SCAN": 111.2, "PBEsol": 110.3, "LDA": 117.6, "HSE06": 108.4}], "agreement": {"margin": 2.0, "all methods": {"on_each_member's_sign": {"agree": 7, "disagree": 0}, "on_each_pair's_order": {"agree": 19, "disagree": 0, "too_close_to_tell": 2}}, "r²SCAN against r²SCAN+rVV10": {"on_each_member's_sign": {"agree": 7, "disagree": 0}, "on_each_pair's_order": {"agree": 19, "disagree": 0, "too_close_to_tell": 2}, "mean_difference": -4.6, "mean_absolute_difference_as_percent_of_the_mean_size": 4.4, "mean_absolute_difference_in_changes_between_members_as_percent_of_their_mean_size": 9.3}, "PBEsol against r²SCAN+rVV10": {"on_each_member's_sign": {"agree": 7, "disagree": 0}, "on_each_pair's_order": {"agree": 19, "disagree": 0, "too_close_to_tell": 2}, "mean_difference": -4.11, "mean_absolute_difference_as_percent_of_the_mean_size": 4.0, "mean_absolute_difference_in_changes_between_members_as_percent_of_their_mean_size": 17.6}, "LDA against r²SCAN+rVV10": {"on_each_member's_sign": {"agree": 7, "disagree": 0}, "on_each_pair's_order": {"agree": 20, "disagree": 0, "too_close_to_tell": 1}, "mean_difference": 1.0, "mean_absolute_difference_as_percent_of_the_mean_size": 1.0, "mean_absolute_difference_in_changes_between_members_as_percent_of_their_mean_size": 4.3}, "HSE06 against r²SCAN+rVV10": {"on_each_member's_sign": {"agree": 7, "disagree": 0}, "on_each_pair's_order": {"agree": 19, "disagree": 0, "too_close_to_tell": 2}, "mean_difference": -5.6, "mean_absolute_difference_as_percent_of_the_mean_size": 5.4, "mean_absolute_difference_in_changes_between_members_as_percent_of_their_mean_size": 24.2}}}, {"quantity": "the polarisation that reverses by the layered hexagonal structure, in μC/cm²", "methods_and_checks": ["DFT, from structures that the learned potential PET-MAD proposed. Each semilocal functional has its own relaxations, and any other method is a single point on those of r²SCAN+rVV10. The nearest checks against measurements follow, for r²SCAN+rVV10. The polarisation, against the remanent one of AlScN, AlBN, AlYN, AlGdN, GaScN and ZnMgO films: 7% off on 15 values (mark 10%); the changes are 37% off; 6 of 6 go the right way. This met our marks."], "members": [{"member": "n = 0 (Al48N48)", "r²SCAN+rVV10": 135.0, "r²SCAN": 134.7, "PBEsol": 133.8, "LDA": 136.0}, {"member": "n = 4 (Al44Ga4N48)", "r²SCAN+rVV10": 135.3, "r²SCAN": 135.0, "PBEsol": 134.2, "LDA": 136.5}, {"member": "n = 8 (Al40Ga8N48)", "r²SCAN+rVV10": 135.5, "r²SCAN": 135.1, "PBEsol": 134.5, "LDA": 136.8}, {"member": "n = 16 (Al32Ga16N48)", "r²SCAN+rVV10": 135.6, "r²SCAN": 135.2, "PBEsol": 134.8, "LDA": 137.2}, {"member": "n = 24 (Al24Ga24N48)", "r²SCAN+rVV10": 135.5, "r²SCAN": 135.0, "PBEsol": 134.9, "LDA": 137.4}, {"member": "n = 32 (Ga32Al16N48)", "r²SCAN+rVV10": 135.2, "r²SCAN": 134.7, "PBEsol": 134.7, "LDA": 137.3}, {"member": "n = 40 (Ga40Al8N48)", "r²SCAN+rVV10": 134.8, "r²SCAN": 134.2, "PBEsol": 134.3, "LDA": 137.0}], "agreement": {"margin": 0.3, "all methods": {"on_each_member's_sign": {"agree": 7, "disagree": 0}, "on_each_pair's_order": {"agree": 3, "disagree": 3, "too_close_to_tell": 15}}, "r²SCAN against r²SCAN+rVV10": {"on_each_member's_sign": {"agree": 7, "disagree": 0}, "on_each_pair's_order": {"agree": 8, "disagree": 0, "too_close_to_tell": 13}, "mean_difference": -0.429, "mean_absolute_difference_as_percent_of_the_mean_size": 0.3, "mean_absolute_difference_in_changes_between_members_as_percent_of_their_mean_size": 37.8}, "PBEsol against r²SCAN+rVV10": {"on_each_member's_sign": {"agree": 7, "disagree": 0}, "on_each_pair's_order": {"agree": 6, "disagree": 0, "too_close_to_tell": 15}, "mean_difference": -0.814, "mean_absolute_difference_as_percent_of_the_mean_size": 0.6, "mean_absolute_difference_in_changes_between_members_as_percent_of_their_mean_size": 100.0}, "LDA against r²SCAN+rVV10": {"on_each_member's_sign": {"agree": 7, "disagree": 0}, "on_each_pair's_order": {"agree": 4, "disagree": 1, "too_close_to_tell": 16}, "mean_difference": 1.61, "mean_absolute_difference_as_percent_of_the_mean_size": 1.2, "mean_absolute_difference_in_changes_between_members_as_percent_of_their_mean_size": 162.2}}}]}